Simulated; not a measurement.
{"formula": "La2Fe2P2N", "space_group": "C2/m", "property": "orbital make-up of the electronic states", "method": {"name": "r²SCAN, with Löwdin's projections of the states", "program": "our DFT code", "known_error": "In our tests on 61 crystals, our DFT code and VASP agreed within 0.05 eV on a centre and 1 point on a share nine times in ten, but another choice of orbitals often changes a share by 10 to 60% of itself, and typically moves a centre by 0.1 eV, or by 0.3 for an early metal's d and 0.7 for a metal's p."}, "notes": ["Our DFT code projects the states on free atoms' orbitals, made orthogonal by Löwdin's method, and our own script averages over energy, so counts and shares are approximate.", "A shell's centre is the mean energy of the middle 80% of its filled states, over all its element's atoms, and its marks are the means around their 10% and 90% points. Its count includes its share of the bonds, so a formally empty shell has one too.", "What a shell has below the lowest energy that is counted, as in the 2s bands of N, O and F, is left out, so its count can be short.", "Energies are from the Fermi level, and states are counted down to −12 eV. A shell may have gaps between its marks, so its centre is a mean and needn't be a level. Weight in a distant band can pull a mark far out, and the centre too.", "Densities of states are of both spins, and are converged to about 5%, except beside narrow peaks and in dips. Those at the Fermi level are averaged over about 0.1 eV, so beside a steep edge they take in its tail.", "The rest of the states lies in shells that aren't named, such as most elements' outer s, or in no orbital, as between the atoms. Most metals' empty p shells aren't projected on, so their neighbours' counts and shares take in part of that weight.", "The d shell of La is wide enough to take in part of the neighbours' states, so its weight in the filled states and at the Fermi level can be too high.", "The f shell of La is empty in the free atom, so its count is mixed in from other states, and its weight in the filled states and at the Fermi level depends much on the projection.", "The remaining notes are on the crystal's structure and ground state.", "r²SCAN can give a metal moments that are too large, or that the real one lacks, and can choose the wrong order.", "r²SCAN puts the magnetic metals Cr, Fe and Co too low in energy beside many of their compounds, so this crystal's energy above the hull may be too high."], "caution": "The crystal's structure or ground state is in some doubt; see the notes after the results.", "values": {"filled_shells": {"La 5d": {"electrons_per_atom": 2.0, "centre_eV": -3.19, "lower_mark_eV": -8.0, "upper_mark_eV": -0.4}, "La 4f": {"electrons_per_atom": 0.2, "centre_eV": -2.38, "lower_mark_eV": -5.6, "upper_mark_eV": -0.3}, "Fe 3d": {"electrons_per_atom": 6.6, "centre_eV": -3.21, "lower_mark_eV": -5.4, "upper_mark_eV": -0.9}, "P 3p": {"electrons_per_atom": 3.8, "centre_eV": -3.92, "lower_mark_eV": -5.6, "upper_mark_eV": -1.7}, "N 2p": {"electrons_per_atom": 4.1, "centre_eV": -4.55, "lower_mark_eV": -6.2, "upper_mark_eV": -2.2}}, "states_at_the_fermi_level_per_eV_per_atom": 0.46, "mean_states_per_eV_per_atom_in_ranges_from_the_fermi_level": {"−1.5 to 0 eV": 0.44, "−0.3 to 0 eV": 0.49, "0 to 0.3 eV": 0.63, "0 to 1.5 eV": 0.82}, "shares_at_the_fermi_level_percent": {"Fe 3d": 48, "La 5d": 30, "P 3p": 7, "La 4f": 6, "N 2p": 3, "the rest": 7}, "states_at_the_fermi_level_per_eV_per_atom_of_its_element": {"La 5d": 0.48, "La 4f": 0.093, "Fe 3d": 0.77, "P 3p": 0.12, "N 2p": 0.084}}, "structure": {"cell": {"a": 11.055, "b": 3.824, "c": 6.931, "beta": 123.29}, "sites": [["La", "4i", 0.4452, 0, 0.7002], ["Fe", "4i", 0.1928, 0, 0.0783], ["P", "4i", 0.1858, 0, 0.7311], ["N", "2a", 0, 0, 0]], "relaxed_in": "r²SCAN", "starting_structure": "a calculated one, made by putting other elements into a structure from the Materials Project or the Crystallography Open Database and relaxing it with the learned potential PET-OMat"}, "ground_state": {"method": "r²SCAN", "program": "our DFT code", "energy_above_hull_meV_per_atom": 67, "magnetic_order": "antiferromagnetic"}, "notes_on_the_results": {"notes": ["Within 1.5 eV of the Fermi level the density of states, per eV and atom and averaged over about 0.1 eV, is highest (1.01) at +0.65 eV. Within 1.5 eV of the Fermi level it is lowest (0.22) at −0.70 eV.", "The remaining notes are on the crystal's structure and ground state.", "In its magnetic order, a distortion strains the crystal by up to 0.6% and shifts atoms by up to 0.02 Å, which is averaged out in the structure that is given."]}, "run_times": {"this_property": ["Our DFT code, r²SCAN single point with density of states (14 atoms, 252 k-points, 1,560-point k-mesh for the density of states, spin-polarised): 2.2 min on 16 vCPUs (AMD EPYC)."]}}